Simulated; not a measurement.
{"formula": "La3VO5(OH)3", "space_group": "P2_1/m", "property": "refractive index and optical absorption", "method": {"name": "r²SCAN+U by independent particles, moved to HSE06's gap, without excitons, local fields, phonons or spin–orbit coupling", "program": "dft", "known_error": "We have no test on magnets, and in our tests on 54 other crystals with direct gaps over 1.2 eV, it missed the refractive index measured below the gap by 3% on average."}, "notes": ["In a magnet one shift for all transitions is crude, and those within an ion's own shell, which colour many such crystals, are missing. r²SCAN+U misplaces the f levels of La, so the transitions from or to them are unreliable.", "The onsets share the error of HSE06's gap. In our tests on seven magnetic oxides of Ti or V, HSE06's gap was 0.9 to 2.2 eV wider than the measured one.", "Coordinates of k are in the reciprocal axes of the conventional cell.", "The remaining notes are on the crystal's structure and ground state.", "r²SCAN+U can choose the wrong magnetic order, or give one to a crystal that really has none.", "A U can give moments to a compound with one d electron that really has none, as it does the metal SrVO₃, and VO₂, whose ions really pair."], "caution": "Some of these results are doubtful; see the notes after them.", "values": {"refractive_index_at_long_wavelengths": 1.9, "electronic_permittivity": 3.61, "refractive_index_at_589_nm": 1.93, "refractive_index_at_589_nm_by_polarisation": {"along b": 1.91, "at 28° from a": 1.92, "at 42° from c": 1.95}, "birefringence_at_long_wavelengths": 0.032, "birefringence_at_589_nm": 0.035, "abbe_number": 42, "onset_of_direct_absorption_at_1_per_μm_eV": 4.18, "onset_above_band_gap_eV": 0.71, "onset_of_direct_absorption_at_10_per_μm_eV": 6.15, "direct_absorption_at_589_nm_per_μm": 0, "efficiency_of_an_ideal_solar_cell_0.5_μm_thick_by_direct_absorption_percent": 0.3}, "structure": {"cell": {"a": 5.689, "b": 10.685, "c": 6.405, "beta": 104.53}, "sites": [["La", "2e", 0.2235, 0.25, 0.1993], ["La", "4f", 0.3114, 0.0435, 0.6984], ["V", "2e", 0.8092, 0.25, 0.5284], ["O", "2e", 0.4624, 0.25, 0.9118], ["O", "2e", 0.9457, 0.25, 0.7975], ["O", "4f", 0.0112, 0.628, 0.5962], ["O", "4f", 0.2651, 0.021, 0.0692], ["O", "4f", 0.4565, 0.6325, 0.5397], ["H", "2e", 0.6329, 0.25, 0.9133], ["H", "4f", 0.155, 0.5412, 0.0989]], "relaxed_in": "r²SCAN+U (U = 1 eV on V)", "starting_structure": "a calculated one from the Materials Project"}, "ground_state": {"method": "r²SCAN+U", "program": "dft", "energy_above_hull_meV_per_atom": 0, "magnetic_order": "ferromagnetic", "kind_of_order_is_decided_in_this_method": false}, "notes_on_the_results": {"notes": ["Every transition is moved up by 1.62 eV, which makes the least direct gap 3.50 eV, as in HSE06. The band gap in HSE06 is 3.47 eV, and without phonons nothing is absorbed between the two.", "The transition across r²SCAN+U's least direct gap, at a point near k = (0.44, 0, −0.02), is forbidden or nearly so: its Kane energy 2|p|²/m is under 0.01 eV. No transition at that point up to 3.0 eV higher has a mean Kane energy of 1 eV.", "Direct absorption that is under 1 per μm, but can still matter in a thick piece, begins at the least direct gap of 3.50 eV.", "Some polarisation reaches 1 per μm at 3.65 eV, but from 4.38 to 4.90 eV none does, and only at 5.39 eV do they all. The first polarisation lies nearly perpendicular to the bc plane and the last at 34° from a, 24° apart. In between, the strongest absorption falls back to 0.00 per μm, at 4.58 eV.", "Up to 11 eV, the mean ε₂, smoothed, has peaks of 0.12 at 4.3 eV and 5.1 at 10.7 eV.", "A weaker band lies below the main absorption, and the onset at 1 per μm may be either's.", "The remaining notes are on the crystal's structure and ground state.", "The magnetic order is undecided, since the lowest states are too close to rank with confidence.", "The gap depends on the order: in r²SCAN+U and on the same k-points, another state, with opposed spins and no net moment, has a gap that is 0.05 eV wider."]}, "run_times": {"this_property": ["HSE06 single point with band energies (30 atoms, 18 k-points, bands at 7 k-points, spin-polarised): 68 s on 16 vCPUs (AMD EPYC).", "r²SCAN+U single point with independent-particle optics, 2 runs (30 atoms, 120 k-points, spin-polarised): 70 s (1 k-point for the optics, 124 empty bands) and 19 min (166 empty bands) on 16 vCPUs (AMD EPYC).", "Together these used 5.6 vCPU-hours."]}}